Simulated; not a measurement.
{"formula": "NaV3O6", "space_group": "P-1", "property": "magnetocrystalline anisotropy and orbital moments", "method": {"name": "r²SCAN with spin–orbit coupling, by second variation with a local stand-in for r²SCAN's exchange–correlation kernel in the spins' response", "program": "dft", "known_error": "Our tests hardly cover such a crystal, and so don't give its error."}, "notes": ["Orbital moments are means over a site's atoms, within atomic spheres, in second variation, and positive where parallel to the atom's spin.", "The finest k-mesh has 648 points, with 126 empty bands and a smearing of 0.05 eV.", "The anisotropy is for 0 K, and includes the dipolar energy. We haven't tested the orbital moments against measurements.", "An element's sites are numbered as they come in the structure.", "The remaining notes are on the crystal's structure and ground state.", "In our tests on oxides, the gap in r²SCAN with a U missed measured ones by 0.5 eV on average, and was about as often too wide as too narrow.", "r²SCAN+U can choose the wrong magnetic order, or give one to a crystal that really has none."], "caution": "Some of these results are doubtful; see the notes after them.", "values": {"anisotropy_constant_MJ_per_m3": 0.023, "anisotropy_energy_meV_per_magnetic_atom": 0.0053, "easy_axis": "[1 0.13 0.14]", "hard_axis": "[−0.38 −0.95 1]", "direction_is_clear_of_the_known_error": false, "spin_magnetisation_T": 0.42, "orbital_moments_μB": {"spins along [1 0.13 0.14]": {"V1": -0.033, "V2": -0.019, "V3": -0.019}, "spins along [1 −0.42 −0.23]": {"V1": -0.033, "V2": -0.021, "V3": -0.014}}}, "structure": {"cell": {"a": 2.976, "b": 8.321, "c": 9.264, "alpha": 73.17, "beta": 89.02, "gamma": 89.16}, "sites": [["Na", "2i", 0.2167, 0.3388, 0.4543], ["V", "2i", 0.2434, 0.6688, 0.9418], ["V", "2i", 0.2544, 0.0279, 0.3505], ["V", "2i", 0.2903, 0.2755, 0.791], ["O", "2i", 0.2387, 0.8101, 0.0769], ["O", "2i", 0.2396, 0.0865, 0.7092], ["O", "2i", 0.2562, 0.8729, 0.5532], ["O", "2i", 0.2544, 0.2188, 0.1898], ["O", "2i", 0.2572, 0.4434, 0.9116], ["O", "2i", 0.3261, 0.6158, 0.3462]], "relaxed_in": "r²SCAN+U (U = 1 eV on V)", "starting_structure": "a calculated one from the Alexandria database"}, "ground_state": {"method": "r²SCAN+U", "program": "dft", "energy_above_hull_meV_per_atom": 51, "magnetic_order": "ferromagnetic"}, "notes_on_the_results": {"notes": ["These values may be far off, even in sign, since it is an insulator whose V has 2 of one spin's d orbitals, and none of the other's, over 80% full.", "Spin–orbit coupling is added to the collinear state by second variation. In r²SCAN the spin moments within atomic spheres are V1 1.38, V2 1.00, V3 0.78, O1 −0.03, O4 −0.07, O6 −0.06 μB. This calculation leaves out the U, so its moments and gap differ from the ground state's. Without spin–orbit coupling, and on a rough k-mesh, the gap is about 0.3 eV.", "The easiest direction comes out as [1 0.13 0.14]. Spins along [1 −0.42 −0.23] cost 0.0053 meV per magnetic atom more, and along [−0.38 −0.95 1], the hardest, 0.0422. The barrier between the first two is K = 0.0233 MJ/m³, to within about 0.0001 from the k-points and their smearing. K is less than semilocal functionals usually miss by in an insulator, so which direction is easier isn't settled.", "In meV per magnetic atom, the energy along [1 −0.42 −0.23] less that along [1 0.13 0.14] is made of +0.0034 from spin–orbit coupling in second variation and +0.0019 from the dipolar fields of every atom's moment, an anion's too (without a sample's shape). Half the change in each element's spin–orbit energy is Na +0.0000, V +0.0029, O +0.0005. That splits what two elements cause together equally between them, and would add up to the first part if second order were exact.", "The anisotropy field 2|K|/M would be 0.138 T and the hardness 0.40, but no field, magnetic hardness or energy product is given as a value, since K's sign isn't settled.", "The DFT code's own check of how the spins respond is poor here, so second variation may be far off a self-consistent result."]}, "run_times": {"this_property": ["r²SCAN single point with force-theorem magnetic anisotropy, 2 runs (20 atoms, 81 k-points, spin-polarised): 72 s and 5.4 min (648-point k-mesh for the non-self-consistent bands) on 16 vCPUs (Intel Xeon).", "pymatgen, Ewald sums of magnetic dipoles: 1 s on 4 vCPUs (AMD EPYC).", "Together these used 1.8 vCPU-hours."]}}